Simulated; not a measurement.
{"formula": "Ag2Au2Al", "space_group": "Cmc2_1", "property": "plasma frequency and Fermi velocity", "method": {"name": "r²SCAN", "program": "The DFT code and BoltzTraP2 26.3.1", "known_error": "In our tests on 28 metals, its plasma frequencies missed the measured ones by 13% in the median and were mostly too high, most of all in the magnets Fe and FeSn, at 1.7 and 2.6 times the measured."}, "notes": ["BoltzTraP2 interpolated the bands from 528 irreducible k-points. The sums over the Fermi surface are at 300 K, without spin–orbit coupling. The plasma frequency is Drude's, unscreened. All electrons are taken to have one mean free path λ, which isn't calculated. Correlations that make electrons heavier are left out."], "values": {"plasma_frequency_eV": 6.1, "rms_fermi_velocity_1e5_m_per_s": 9.35, "resistivity_times_mean_free_path_1e-16_ohm_m2": 13.0, "lowest_plasma_frequency_eV": 5.58, "highest_plasma_frequency_eV": 6.58, "resistivity_times_mean_free_path_along_best_axis_1e-16_ohm_m2": 11.9, "resistivity_times_mean_free_path_along_worst_axis_1e-16_ohm_m2": 15.2}, "structure": {"cell": {"a": 4.5, "b": 14.442, "c": 5.339}, "sites": [["Ag", "4a", 0, 0.0325, 0], ["Ag", "4a", 0, 0.2279, 0.0892], ["Au", "4a", 0, 0.1576, 0.5866], ["Au", "4a", 0, 0.3907, 0.7421], ["Al", "4a", 0, 0.42, 0.244]], "relaxed_in": "r²SCAN", "starting_structure": "a calculated one from the Alexandria database"}, "ground_state": {"method": "r²SCAN", "program": "dft", "energy_above_hull_meV_per_atom": 65, "magnetic_order": "none"}, "notes_on_the_results": {"notes": ["The plasma frequency is 6.58 eV along a, 6.11 along c and 5.58 along b, with a root mean square of 6.10. On their own k-mesh, these sums have 0.28 states per eV and atom at the Fermi level.", "The resistivity times λ is 11.9 × 10⁻¹⁶ Ω m² along a, 12.3 along c and 15.2 along b, with a harmonic mean of 13.0."]}, "run_times": {"this_property": ["r²SCAN single point with band energies, 5 runs (10 atoms, 270 k-points): from 17 s (bands at 99 k-points) to 48 s (bands at 320 k-points) on 16 vCPUs (Intel Xeon), summing to 2.8 min.", "BoltzTraP2, band interpolation and Boltzmann transport, 3 runs (10 atoms, 6 bands): from 8 s (99 irreducible k-points) to 15 s (528 irreducible k-points) on 4 vCPUs (AMD EPYC), summing to 34 s.", "Together these used 47 vCPU-minutes."]}}